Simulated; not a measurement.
{"formula": "SrRuO3", "space_group": "Pnma", "property": "Raman spectrum", "method": {"name": "harmonic modes at Γ, from force constants by displacements in r²SCAN", "program": "The DFT code, with our own scripts for the modes and their symmetries", "known_error": "In our tests on 8 metals, half of 23 measured Raman lines were met within 2.1%, but three were 13 to 15% off."}, "notes": ["The lines' areas aren't calculated.", "Scattering by magnons is left out.", "The k-points can move a metal's low modes far: in our tests a denser mesh raised one by half in one metal, and made a large imaginary one real in another.", "The remaining notes are on the crystal's structure and ground state.", "Without a U, r²SCAN can turn an insulating oxide or halide with moments into a metal.", "r²SCAN can give a metal moments that are too large, or that the real one lacks, and can choose the wrong order."], "caution": "Some of these results are doubtful; see the notes after them.", "values": {"lines_allowed_by_symmetry": 24, "strongest_line_cm-1": null, "strongest_line_percent_of_area": null, "strongest_line_efficiency_1e-9_per_cm_per_sr": null, "total_efficiency_1e-9_per_cm_per_sr": null, "lines": [{"frequency_cm-1": 95, "symmetry": "Ag", "kinetic_energy_and_motion": "Sr 86%"}, {"frequency_cm-1": 129, "symmetry": "Ag", "kinetic_energy_and_motion": "O 63%, Sr 37%"}, {"frequency_cm-1": 171, "symmetry": "Ag", "kinetic_energy_and_motion": "Sr 70%, O 30%"}, {"frequency_cm-1": 231, "symmetry": "Ag", "kinetic_energy_and_motion": "O 99%"}, {"frequency_cm-1": 263, "symmetry": "Ag", "kinetic_energy_and_motion": "O 94%"}, {"frequency_cm-1": 399, "symmetry": "Ag", "kinetic_energy_and_motion": "O 100%"}, {"frequency_cm-1": 590, "symmetry": "Ag", "kinetic_energy_and_motion": "O 100%; stretches Ru–O"}, {"frequency_cm-1": 593, "symmetry": "B2g", "kinetic_energy_and_motion": "O 100%; stretches Ru–O"}, {"frequency_cm-1": 601, "symmetry": "B1g", "kinetic_energy_and_motion": "O 100%; stretches Ru–O"}, {"frequency_cm-1": 630, "symmetry": "B3g", "kinetic_energy_and_motion": "O 100%; stretches Ru–O"}], "other_lines_cm-1": [108, 125, 128, 150, 156, 170, 279], "optical_modes_by_where_symmetry_allows_them": {"Raman": "7Ag + 5B1g + 7B2g + 5B3g", "infrared": "9B1u + 7B2u + 9B3u", "neither Raman nor infrared": "8Au"}}, "structure": {"cell": {"a": 5.543, "b": 7.848, "c": 5.579}, "sites": [["Sr", "4c", 0.0227, 0.25, 0.4968], ["Ru", "4a", 0, 0, 0], ["O", "4c", 0.4957, 0.25, 0.556], ["O", "8d", 0.2206, 0.5291, 0.7208]], "relaxed_in": "r²SCAN", "starting_structure": "a calculated one from the Materials Project"}, "ground_state": {"method": "r²SCAN", "program": "dft", "energy_above_hull_meV_per_atom": 0, "magnetic_order": "ferromagnetic"}, "notes_on_the_results": {"notes": ["Of the 24 lines, 10 are described in full, and 7 of the highest aren't listed at all.", "In r²SCAN the crystal has no gap, so any laser would be in resonance.", "A separate calculation of its harmonic spectrum, by frozen waves, found no imaginary mode at its own wavevectors.", "The remaining notes are on the crystal's structure and ground state.", "The ground state leaves out spin–orbit coupling, which is strong on Ru, and can change or remove the moments, and with them the order and any gap."]}, "run_times": {"this_property": ["r²SCAN finite-difference Γ-point phonons with their ground state (20 atoms, 392 k-points, spin-polarised): 24 min on 16 vCPUs (AMD EPYC)."]}}